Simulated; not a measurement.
{"formula": "Co2NiPt", "space_group": "I-4m2", "property": "optical response and colour of a metal", "method": {"name": "r²SCAN", "program": "dft", "known_error": "In our tests on 21 metals, its reflectance near 633 nm missed the measured one by 4 percentage points in the median, but by 19 to 28 in copper, TiN and AuAl₂, and in an earlier test by 38 in VN."}, "notes": ["The spectrum is that of independent particles, without local fields or spin–orbit coupling. The free electrons' damping isn't calculated, but taken as 0.1 eV. The transitions between bands are smeared by 0.1 eV, and their lifetimes, which would smooth peaks and dips, are left out.", "A reflectance is a flat surface's at normal incidence, and the colour is that of its mirror reflection in daylight. They and ε are means over polarisations. The film is free-standing and has that mean ε, and the sunlight is AM1.5G. The sphere is far smaller than the wavelength, and a value for a range is a mean over photon energy. The dip is the lowest clear local minimum from 390 to 750 nm, and its place is only rough.", "These are the figures of the magnetic order that is given, and can change much with that order. The plasma energy and colour can be far off if the moments are false.", "The lowest plasmon is taken as the first energy at which ε₁ rises through zero with an ε₂ under 2, or under 5 if that zero is sharp.", "The remaining notes are on the crystal's structure and ground state.", "r²SCAN puts the magnetic metals Cr, Fe and Co too low in energy beside many of their compounds, so one that has been made can seem unstable, most of all where that element is among its competing phases.", "r²SCAN can give a metal moments that are too large, or that the real one lacks, and can choose the wrong order."], "structure": {"cell": {"a": 3.701, "c": 7.028}, "sites": [["Co", "2a", 0, 0, 0], ["Co", "2c", 0, 0.5, 0.25], ["Ni", "2b", 0, 0, 0.5], ["Pt", "2d", 0, 0.5, 0.75]], "relaxed_in": "r²SCAN", "starting_structure": "a calculated one from the Alexandria database"}, "values": {"unscreened_plasma_energy_of_free_electrons_eV": 6.41, "least_unscreened_plasma_energy_over_polarisations_eV": 6.22, "polarisation_of_plasmon_and_onset": "none, as they are those of the mean ε", "lowest_plasmon_eV": null, "interband_onset_eV": null, "reflectance_percent": {"450 nm": 65, "550 nm": 64, "633 nm": 64, "650 nm": 65}, "permittivity_at_633_nm": {"ε1": -8.7, "ε2": 25}, "dip_in_reflectance": {"wavelength_nm": 600, "reflectance_percent": 64}, "interband_ε2": {"0.5 eV": 77, "0.75 eV": 49, "1 eV": 44, "1.25 eV": 37, "1.5 eV": 30, "2 eV": 25, "3 eV": 15, "5 eV": 6.3}, "plasmonic_quality_−ε1/ε2_at_633_nm": 0.35, "colour_CIELAB": {"L*": 84, "a*": 0, "b*": -1, "C*": 1}, "sunlight_absorbed_by_an_opaque_piece_percent": 29, "daylight_through_a_10_nm_film_percent": 16, "width_of_hyperbolic_range_eV": 0.0, "absorption_of_a_small_sphere_in_water_um2_per_um3": {"400 to 700 nm": 11, "700 to 1350 nm": 3.6}, "mean_interband_ε2_from_800_to_2500_nm": 44}, "ground_state": {"method": "r²SCAN", "program": "dft", "energy_above_hull_meV_per_atom": 31, "magnetic_order": "ferromagnetic"}, "notes_on_the_results": {"notes": ["The free electrons' plasma energy is 6.41 eV (6.2 across c and 6.8 along c). The mean ε₁ first rises through zero at 8.76 eV, but with an ε₂ of 3.3 that is too damped to count as a plasmon. With such a loss a zero counts only if its width is under a fifth of its energy, and this one's width is more than that energy. The mean ε has no plasmon up to 24 eV.", "The mean ε₂ of the transitions between bands is already over 1 at 0.3 eV, the lowest energy that is looked at, so no onset is given.", "At 633 nm, depending on the polarisation, it reflects 65% across c and 63% along c, a contrast of 3 points by the unrounded values.", "The absorption of a small sphere of it in water has no strong, clear peak between 0.5 and 5 eV, but rises to 83 μm² per μm³ by 5 eV. The sphere's plasmon needs ε₁ near −3.5 and a small ε₂.", "The remaining notes are on the crystal's structure and ground state.", "The crystal lies 31 meV per atom above another structure of this formula, one from our own calculations in space group Cmcm."]}, "run_times": {"this_property": ["r²SCAN single point with independent-particle optics (4 atoms, 4,500 k-points, 2,250-point k-mesh for the optics, 76 bands, k·p interpolation between the k-points, spin-polarised): 4.3 min on 4 vCPUs (Intel Xeon)."]}}